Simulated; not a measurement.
{"material": "amorphous Si₃₀Ge₁₈Te₃₆Se₁₆", "nominal_atomic_percent": {"Ge": 18.0, "Se": 16.0, "Si": 30.0, "Te": 36.0}, "how_its_cells_were_made": "A learned potential (a NEP) cooled 6 melts of about 100 atoms (starting temperature 1200 K) at 0.7 K/ps, under 0.3 GPa, and another, PET-MAD, annealed them. VASP, in r²SCAN+rVV10 without spin, then relaxed each glass's atoms and volume at 0 K. The melts were cooled under a load, which was chosen to bring six trial glasses near their measured densities. So fast a quench leaves more disorder than a real glass has, and the composition may really crystallise or unmix.", "cell": "Number 5 of 6. One cell's values scatter about the glass's.", "atoms_in_the_cell": {"Ge": 18, "Se": 16, "Si": 30, "Te": 36}, "structure": {"method": "A learned potential's quench, last relaxed in r²SCAN+rVV10 by our DFT code.", "cubic_cell_side_angstrom": 14.534, "positions_angstrom": {"Ge": [[6.7, 0.31, 1.55], [1.3, 4.6, 0.31], [7.09, 12.37, 0.73], [8.94, 11.48, 12.61], [2.97, 12.82, 4.14], [9.24, 6.93, 6.96], [4.94, 1.4, 8.23], [0.57, 13.45, 4.42], [2.95, 13.1, 0.25], [2.36, 2.7, 5.68], [13.15, 13.4, 13.39], [3.11, 11.78, 11.61], [12.12, 7.4, 12.91], [10.56, 9.04, 6.92], [0.22, 11.11, 3.51], [3.06, 12.04, 8.04], [8.3, 12.79, 8.87], [14.02, 4.45, 9.73]], "Se": [[9.01, 12.06, 3.66], [1.87, 9.86, 2.24], [1.12, 7.28, 10.11], [2.98, 9.27, 5.39], [4.46, 8.68, 11.01], [14.26, 8.49, 13.64], [9.05, 3.64, 8.48], [11.83, 13.87, 4.59], [6.56, 1.6, 10.13], [9.44, 6.48, 10.95], [1.8, 13.99, 7.57], [7.07, 5.49, 13.52], [11.24, 10.52, 12.05], [10.79, 3.5, 5.47], [5.82, 5.31, 9.8], [1.53, 10.76, 9.41]], "Si": [[6.97, 3.7, 0.47], [4.61, 1.37, 2.22], [8.73, 3.79, 1.97], [0.9, 6.98, 12.43], [8.55, 4.58, 11.99], [5.66, 5.26, 7.52], [5.91, 8.98, 7.48], [11.41, 6.43, 0.64], [9.87, 13.12, 5.54], [13.9, 0.83, 10.24], [9.98, 5.69, 8.86], [3.66, 8.35, 7.37], [3.4, 11.59, 2.12], [3.84, 11.34, 5.84], [11.08, 12.62, 2.83], [10.72, 4.17, 0.75], [13.83, 4.09, 3.11], [10.15, 5.7, 5.05], [2.65, 0.82, 0.99], [12.06, 9.27, 5.01], [12.33, 6.0, 8.71], [8.61, 5.79, 3.28], [2.72, 8.78, 9.51], [6.91, 7.04, 6.59], [13.07, 3.74, 5.27], [1.61, 0.78, 9.48], [7.42, 3.68, 10.11], [11.8, 12.63, 11.53], [5.96, 9.82, 9.67], [12.06, 6.97, 4.54]], "Te": [[13.83, 1.25, 12.74], [12.21, 2.48, 9.39], [5.98, 3.11, 6.33], [8.67, 0.24, 6.9], [13.64, 6.0, 6.39], [6.34, 11.05, 6.1], [10.42, 11.61, 7.54], [0.48, 0.4, 2.18], [8.3, 9.87, 10.45], [11.02, 13.68, 0.56], [2.74, 2.95, 8.94], [9.59, 13.88, 11.23], [2.72, 2.65, 13.79], [6.49, 6.97, 4.09], [0.78, 11.87, 13.73], [5.2, 12.89, 13.39], [3.3, 5.93, 6.94], [13.26, 13.01, 9.54], [6.83, 1.55, 13.79], [1.76, 4.25, 3.33], [12.33, 8.56, 8.84], [8.58, 1.51, 3.06], [10.47, 3.21, 12.92], [12.26, 10.31, 2.59], [5.09, 3.86, 2.2], [5.14, 12.27, 9.65], [13.42, 6.55, 2.39], [3.06, 14.51, 11.32], [13.66, 5.12, 12.41], [3.0, 6.25, 13.51], [14.29, 9.93, 5.89], [9.52, 7.68, 1.82], [14.31, 1.79, 6.12], [5.66, 10.56, 2.08], [12.57, 2.59, 1.51], [4.2, 0.57, 4.64]]}}, "density": {"method": "The volume that VASP's r²SCAN+rVV10 gave after the learned potential's quench.", "known_error": "It was about 4% under the measured density in 32 chalcogenide glasses and films.", "g_per_cm3": 4.33}, "thermal_conductivity": {"method": "Calculated by the harmonic theory of Allen and Feldman, in r²SCAN+rVV10 without spin, by our plane-wave PAW DFT code. That relaxed the cell's atoms again at its volume, to 0.003 eV/Å, and found its force constants by perturbation theory, at 300 eV and Γ. They were interpolated to 4×4×4 wavevectors, with the long-ranged forces of the Born charges. A mode's diffusivity sums its couplings to the others by the heat flux, and we gave that sum's delta function a Gaussian's standard deviation of 0.42 meV, which is four spacings of the lower half of the modes. The modes have Bose–Einstein statistics, and the structure is frozen at every temperature. Anharmonicity, the long free paths of sound waves, any electrons' heat and a film's interfaces are left out.", "known_error": "It usually reads low, and it failed its check on changes. For about 35 chalcogenide glasses and films at room temperature, it gave a median of about 0.75 of the measured value, and 0.6 to 1.15 for eight in ten. Most bulk selenides read about 0.7, as did Ge₂Sb₂Te₅, the best-measured film, while one laboratory's films and two Te-rich glasses mostly read high. It followed the changes among bulk Ge–Ga–Se glasses, but among like tellurides it did worse than assuming none. Other temperatures are unchecked, and many such glasses soften or crystallise below 600 K.", "at_300_k_w_per_m_k": 0.145, "along_x_y_and_z_at_300_k_w_per_m_k": [0.143, 0.133, 0.158], "by_temperature_w_per_m_k": {"100 K": 0.131, "150 K": 0.138, "200 K": 0.142, "250 K": 0.143, "300 K": 0.145, "400 K": 0.146, "500 K": 0.146, "600 K": 0.147}}, "dielectric_response": {"method": "Perturbation theory in r²SCAN+rVV10 by our DFT code, on one shifted k-point, with the ions' part from the harmonic modes at Γ. One soft mode can dominate that part in a cell.", "known_error": "These weren't checked against measurements, and defect levels in a quenched cell's gap can inflate them. In 99 chalcogenide cells the electronic constant was a median 6% above that of a method in VASP, and the static one 9%. In this cell, the program warned that the k-points may be too few for this response.", "electronic_dielectric_constant": 10.2, "static_dielectric_constant": 14.1, "mean_born_charges_e": {"Ge": 1.52, "Se": -1.63, "Si": 1.4, "Te": -1.2}}, "run_times": ["r²SCAN+rVV10 relaxation, perturbation theory with a field and Allen–Feldman sums in our DFT code (100 atoms): 941 s on 16 vCPUs (AMD EPYC)."]}